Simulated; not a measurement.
{"formula": "LiLuW2O8", "space_group": "P2/c", "property": "phonon spectrum", "method": {"name": "harmonic phonons by finite displacements in r²SCAN", "program": "Our DFT code for the forces and phonopy 4.13 for the interpolation, with our own scripts for the force constants and sums", "known_error": "In our tests of r²SCAN on insulators without moments, the highest optical frequency at Γ, without any longitudinal shift, was typically 1.3% from the measured one (91 crystals) and the entropy at 298 K 1.2% (62), with nine in ten within about 6 and 4%, but one soft polar mode was 30% too low."}, "notes": ["The force constants are from frozen waves at 8 distinct wavevectors, on a superlattice that is at least 9 Å across.", "The LO–TO splitting is from Born charges and ε∞ found by perturbation theory in our DFT code with r²SCAN.", "The optical frequencies at Γ are without the shift of the longitudinal modes.", "On a superlattice under 10 Å across the displacements may be off by 5% or more, since it has few of the long waves on which they rest.", "The sums over the modes are given whether or not the crystal survives to each temperature, and leave out anharmonicity and thermal expansion.", "An instability between the calculated wavevectors could be missed, as could a weak one to a uniform strain.", "The Debye temperature is that of a Debye spectrum with the same mean frequency, and can lie far from the usual one, which rests on the sound waves.", "The dispersion's lines are in the reciprocal axes of the conventional cell, and run from Γ up to the wave that doubles the primitive cell. A point with * is interpolated, which is least sure for the lowest branches, and can make a real mode imaginary. At ζ = 0 the longitudinal modes have their shift for that direction. On a superlattice under 10 Å across, a low mode with * can be off by half or more, as one was in our test of HfVGe.", "Wavevectors q are in the reciprocal axes of the conventional cell.", "The values leave out spin–orbit coupling.", "The remaining notes are on the crystal's structure and ground state.", "In a wide-gap oxide of Ti, V, Nb, Ta, Mo or W, the gap in r²SCAN is typically 0 to 15% below the measured edge of absorption, by our tests."], "values": {"has_imaginary_modes": false, "highest_frequency_cm-1": 935, "optical_frequencies_at_gamma_cm-1": [46, 57, 74, 79, 109, 113, 116, 117, 129, 142, 144, 150, 150, 162, 166, 216, 218, 219, 224, 231, 238, 239, 250, 259, 260, 281, 283, 283, 286, 287, 303, 311, 326, 327, 331, 337, 343, 349, 356, 362, 379, 393, 395, 425, 431, 436, 454, 471, 486, 488, 515, 546, 550, 563, 598, 687, 688, 720, 727, 727, 746, 783, 790, 793, 886, 891, 903, 920, 921], "highest_longitudinal_frequency_at_gamma_cm-1": 935, "frequencies_at_zone_boundary_cm-1": {"q = (0, 0, 1/2)": [33, 33, 40, 40, 78, 78, 82, 82, 102, 102, 131, 131, 147, 147, 154, 154, 165, 165, 213, 213, 224, 224, 234, 234, 249, 249, 267, 267, 272, 272, 281, 281, 301, 301, 324, 324, 332, 332, 343, 343, 367, 367, 369, 369, 399, 399, 428, 428, 446, 446, 484, 484, 513, 513, 548, 548, 589, 589, 688, 688, 723, 723, 738, 738, 792, 792, 885, 885, 908, 908, 921, 921], "q = (0, 1/2, 0)": [35, 46, 47, 62, 82, 84, 101, 101, 104, 107, 129, 130, 135, 138, 147, 153, 162, 170, 203, 212, 222, 234, 236, 245, 247, 248, 248, 269, 276, 280, 283, 295, 307, 309, 319, 323, 326, 335, 343, 350, 353, 368, 389, 392, 392, 398, 400, 423, 433, 444, 482, 482, 483, 534, 548, 550, 578, 617, 678, 689, 729, 731, 751, 783, 785, 786, 814, 881, 889, 913, 926, 928], "q = (1/2, 0, 0)": [45, 62, 65, 78, 80, 84, 92, 108, 114, 125, 130, 130, 133, 161, 169, 170, 176, 178, 203, 204, 204, 207, 234, 234, 239, 257, 260, 265, 279, 281, 283, 293, 303, 305, 309, 324, 335, 338, 347, 348, 352, 356, 361, 376, 378, 399, 412, 428, 439, 453, 475, 482, 500, 510, 548, 548, 592, 674, 678, 693, 739, 739, 744, 774, 779, 797, 827, 880, 888, 905, 906, 907], "q = (1/2, 1/2, 0)": [53, 64, 68, 73, 76, 94, 102, 109, 118, 119, 120, 135, 135, 154, 161, 163, 174, 185, 206, 214, 219, 222, 223, 230, 243, 256, 266, 269, 280, 281, 281, 297, 301, 304, 321, 325, 325, 331, 336, 344, 349, 360, 379, 391, 400, 408, 412, 422, 430, 440, 485, 493, 494, 504, 544, 548, 614, 628, 667, 675, 738, 739, 743, 782, 794, 795, 817, 863, 889, 895, 902, 926], "q = (1/2, 0, 1/2)": [55, 55, 76, 76, 79, 79, 89, 89, 124, 124, 134, 134, 145, 145, 168, 168, 179, 179, 207, 207, 209, 209, 232, 232, 243, 243, 262, 262, 278, 278, 289, 289, 305, 305, 318, 318, 341, 341, 345, 345, 356, 356, 364, 364, 389, 389, 420, 420, 446, 446, 481, 481, 504, 504, 549, 549, 622, 622, 686, 686, 739, 739, 752, 752, 817, 817, 838, 838, 899, 899, 907, 907], "q = (0, 1/2, 1/2)": [55, 55, 61, 61, 73, 73, 90, 90, 120, 120, 124, 124, 142, 142, 146, 146, 158, 158, 209, 209, 225, 225, 240, 240, 250, 250, 267, 267, 269, 269, 304, 304, 308, 308, 316, 316, 329, 329, 347, 347, 354, 354, 393, 393, 399, 399, 409, 409, 434, 434, 482, 482, 510, 510, 549, 549, 598, 598, 683, 683, 740, 740, 751, 751, 791, 791, 845, 845, 911, 911, 924, 924], "q = (1/2, 1/2, 1/2)": [57, 57, 72, 72, 83, 83, 108, 108, 120, 120, 124, 124, 145, 145, 166, 166, 174, 174, 211, 211, 218, 218, 230, 230, 247, 247, 267, 267, 280, 280, 298, 298, 303, 303, 310, 310, 331, 331, 335, 335, 369, 369, 380, 380, 400, 400, 417, 417, 435, 435, 493, 493, 499, 499, 546, 546, 619, 619, 674, 674, 733, 733, 761, 761, 805, 805, 832, 832, 892, 892, 918, 918]}, "dispersion_cm-1": {"(ζ, 0, 0)": {"ζ = 0": [0, 0, 0, 47, 57, 74, 79, 109, 113, 116, 117, 129, 142, 144, 151, 153, 162, 166, 216, 218, 219, 226, 231, 238, 239, 257, 259, 275, 283, 283, 286, 287, 303, 311, 313, 326, 327, 337, 342, 343, 349, 356, 367, 379, 395, 406, 425, 431, 437, 454, 478, 486, 488, 515, 546, 550, 598, 677, 687, 688, 727, 727, 746, 783, 789, 790, 793, 886, 899, 903, 920, 921], "ζ = 1/4*": [33, 50, 55, 68, 80, 80, 94, 96, 99, 120, 122, 135, 137, 143, 158, 162, 177, 179, 193, 200, 221, 226, 235, 240, 244, 249, 264, 269, 270, 279, 289, 297, 299, 305, 319, 323, 326, 337, 346, 346, 354, 363, 364, 376, 390, 394, 425, 426, 440, 452, 477, 493, 498, 502, 548, 550, 588, 668, 685, 696, 730, 737, 743, 777, 784, 796, 808, 884, 894, 902, 916, 916], "ζ = 1/2": [45, 62, 65, 78, 80, 84, 92, 108, 114, 125, 130, 130, 133, 161, 169, 170, 176, 178, 203, 204, 204, 207, 234, 234, 239, 257, 260, 265, 279, 281, 283, 293, 303, 305, 309, 324, 335, 338, 347, 348, 352, 356, 361, 376, 378, 399, 412, 428, 439, 453, 475, 482, 500, 510, 548, 548, 592, 674, 678, 693, 739, 739, 744, 774, 779, 797, 827, 880, 888, 905, 906, 907]}, "(0, ζ, 0)": {"ζ = 0": [0, 0, 0, 46, 63, 74, 79, 109, 113, 117, 119, 141, 142, 144, 150, 151, 162, 166, 216, 219, 223, 224, 238, 238, 239, 250, 259, 260, 281, 283, 286, 287, 289, 303, 311, 326, 329, 331, 337, 343, 356, 362, 374, 379, 393, 414, 425, 431, 436, 456, 471, 486, 488, 546, 550, 552, 563, 607, 687, 688, 720, 727, 746, 783, 790, 793, 801, 891, 903, 913, 920, 935], "ζ = 1/4*": [26, 37, 40, 59, 64, 73, 83, 106, 110, 114, 128, 138, 138, 140, 152, 153, 162, 163, 212, 217, 219, 229, 236, 241, 241, 252, 256, 268, 273, 276, 285, 287, 303, 310, 313, 321, 326, 335, 339, 352, 353, 373, 374, 385, 394, 405, 413, 429, 430, 451, 477, 485, 486, 543, 547, 550, 571, 612, 682, 689, 725, 728, 748, 783, 786, 791, 808, 885, 900, 909, 925, 931], "ζ = 1/2": [35, 46, 47, 62, 82, 84, 101, 101, 104, 107, 129, 130, 135, 138, 147, 153, 162, 170, 203, 212, 222, 234, 236, 245, 247, 248, 248, 269, 276, 280, 283, 295, 307, 309, 319, 323, 326, 335, 343, 350, 353, 368, 389, 392, 392, 398, 400, 423, 433, 444, 482, 482, 483, 534, 548, 550, 578, 617, 678, 689, 729, 731, 751, 783, 785, 786, 814, 881, 889, 913, 926, 928]}, "(0, 0, ζ)": {"ζ = 0": [0, 0, 0, 48, 57, 74, 79, 109, 116, 117, 121, 129, 142, 144, 151, 162, 165, 166, 216, 218, 219, 224, 231, 238, 239, 251, 259, 261, 283, 283, 286, 287, 289, 311, 322, 326, 327, 337, 343, 345, 349, 356, 375, 379, 395, 401, 425, 431, 439, 454, 486, 488, 505, 515, 546, 550, 582, 598, 687, 688, 721, 727, 727, 746, 790, 793, 885, 886, 903, 913, 920, 921], "ζ = 1/4*": [18, 21, 40, 46, 52, 77, 81, 103, 104, 113, 127, 130, 143, 148, 150, 159, 165, 166, 213, 217, 223, 224, 230, 238, 242, 253, 259, 265, 277, 280, 281, 286, 293, 309, 322, 323, 332, 335, 341, 345, 356, 360, 373, 376, 396, 401, 426, 429, 441, 452, 485, 486, 508, 515, 547, 549, 584, 595, 687, 688, 721, 725, 732, 744, 790, 793, 885, 886, 905, 912, 920, 921], "ζ = 1/2": [33, 33, 40, 40, 78, 78, 82, 82, 102, 102, 131, 131, 147, 147, 154, 154, 165, 165, 213, 213, 224, 224, 234, 234, 249, 249, 267, 267, 272, 272, 281, 281, 301, 301, 324, 324, 332, 332, 343, 343, 367, 367, 369, 369, 399, 399, 428, 428, 446, 446, 484, 484, 513, 513, 548, 548, 589, 589, 688, 688, 723, 723, 738, 738, 792, 792, 885, 885, 908, 908, 921, 921]}}, "density_of_states": {"bin_width_cm-1": 50, "percent_of_modes": [2, 8, 9, 6, 9, 10, 11, 8, 6, 4, 4, 1, 2, 3, 4, 4, 2, 3, 4]}, "mean_frequency_cm-1": 384, "mean_frequency_by_element_cm-1": {"Li": 294, "Lu": 123, "W": 197, "O": 474}, "debye_temperature_of_the_mean_frequency_K": 736, "widest_gap_cm-1": 23, "branch_groups": [{"branches": 50, "range_cm-1": [0, 456], "kinetic_energy_percent": {"O": 54, "W": 22, "Lu": 12, "Li": 12}}, {"branches": 6, "range_cm-1": [471, 552], "kinetic_energy_percent": {"O": 97}}, {"branches": 4, "range_cm-1": [563, 697], "kinetic_energy_percent": {"O": 94}}, {"branches": 12, "range_cm-1": [720, 935], "kinetic_energy_percent": {"O": 94}}], "zero_point_energy_meV_per_atom": 71.4, "vibrational_free_energy_meV_per_atom": {"50 K": 71, "100 K": 69, "200 K": 60, "298 K": 43, "600 K": -44, "1000 K": -214}, "vibrational_entropy_J_per_K_mol_atoms": {"50 K": 1.8, "100 K": 5.5, "200 K": 13.2, "298 K": 19.9, "600 K": 34.5, "1000 K": 46.5}, "isochoric_heat_capacity_J_per_K_mol_atoms": {"50 K": 3.2, "100 K": 7.9, "200 K": 14.7, "298 K": 18.4, "600 K": 22.7, "1000 K": 24.1}, "isochoric_specific_heat_at_298_K_J_per_g_K": 0.326, "mean_on_site_force_constant_N_per_m": {"Li": 38, "Lu": 220, "W": 806, "O": 265}, "rms_displacement_along_one_axis_at_298_K_Å": {"Li": 0.144, "Lu": 0.084, "W": 0.072, "O": 0.094}, "rms_displacement_along_one_axis_at_0_K_Å": {"Li": 0.096, "Lu": 0.032, "W": 0.029, "O": 0.056}, "rms_displacement_by_axis_at_298_K_Å": {"Li": {"a": 0.118, "b": 0.179, "c": 0.128}, "Lu": {"a": 0.092, "b": 0.086, "c": 0.08}, "W": {"a": 0.067, "b": 0.076, "c": 0.074}, "O": {"a": 0.091, "b": 0.098, "c": 0.093}}}, "structure": {"cell": {"a": 4.96, "b": 5.863, "c": 10.825, "beta": 115.05}, "sites": [["Li", "2e", 0, 0.2271, 0.25], ["Lu", "2f", 0.5, 0.8178, 0.25], ["W", "4g", 0.2654, 0.32, 0.0153], ["O", "4g", 0.1575, 0.3934, 0.5983], ["O", "4g", 0.2283, 0.1258, 0.1335], ["O", "4g", 0.2809, 0.136, 0.8865], ["O", "4g", 0.3446, 0.4056, 0.3885]], "relaxed_in": "r²SCAN", "starting_structure": "a calculated one from the Materials Project"}, "ground_state": {"method": "r²SCAN", "program": "our DFT code", "energy_above_hull_meV_per_atom": 0, "magnetic_order": "none"}, "notes_on_the_results": {"notes": ["The zone's boundary is listed only where a wave doubles the cell. The softest mode there has 51% of its kinetic energy on W, 29% on Lu and 19% on O, and moves the atoms mostly along b.", "The remaining notes are on the crystal's structure and ground state.", "An estimate puts this formula's other structure higher. It rests on a stored DFT result in VASP's r²SCAN, shifted by a fit to the scale of our DFT code's r²SCAN. Only the shift depends on a structure that a learned potential relaxed."]}, "run_times": {"this_property": ["Our DFT code, r²SCAN single point, 39 runs (24 atoms, 32 k-points): 21 to 27 s each on 4 vCPUs (AMD EPYC), summing to 16 min.", "Our DFT code, r²SCAN single point, 127 runs (48 atoms, 16 k-points): 12 to 23 s each on 16 vCPUs (AMD EPYC), summing to 33 min.", "Our DFT code, r²SCAN DFPT permittivity and Born charges with their ground state (24 atoms, 36 k-points, further k-points of its own for the field's response): 18 s on 16 vCPUs (AMD EPYC).", "phonopy, phonon spectrum and thermal properties from given force constants (24 atoms): 7 s on 4 vCPUs (AMD EPYC).", "phonopy, phonon density of states from given force constants (24 atoms): 4 s on 4 vCPUs (AMD EPYC).", "phonopy, phonon dispersion from given force constants (24 atoms): 2 s on 4 vCPUs (AMD EPYC).", "Together these used 9.9 vCPU-hours."]}}